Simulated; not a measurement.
{"formula": "HfCo3Si2", "space_group": "C2/m", "property": "Bader charges", "method": {"name": "r²SCAN, with Bader's analysis of the density", "program": "our DFT code", "known_error": "In our tests on over 100 crystals, our DFT code's and VASP's mean charges of an element differed by 0.01 e in the median, and by about 0.3 e at most, in perchlorates, where our DFT code's match a calculation with all the electrons."}, "notes": ["Sites are numbered by element in the order of the structure's list, and are given only where an element's atoms differ by 0.05 e or more.", "A Bader charge is not an oxidation state: in a salt it's usually smaller, and in an alloy it also counts how the atoms share the space.", "Our own script averages the atoms' charges, and gives any maximum of the density on a bond between two like atoms of a non-metal or metalloid to those atoms.", "Electrons between the atoms, as in an electride, count as an atom's unless the density has a maximum there.", "The values leave out spin–orbit coupling.", "The remaining notes are on the crystal's structure and ground state.", "r²SCAN puts the magnetic metals Cr, Fe and Co too low in energy beside many of their compounds, so one that has been made can seem unstable, most of all where that element is among its competing phases.", "r²SCAN can give a metal moments that are too large, or that the real one lacks, and can choose the wrong order."], "caution": "The crystal's structure or ground state is in some doubt; see the notes after the results.", "structure": {"cell": {"a": 14.757, "b": 3.639, "c": 8.904, "beta": 108.18}, "sites": [["Hf", "2a", 0, 0, 0], ["Hf", "4i", 0.1557, 0, 0.6921], ["Co", "2d", 0, 0.5, 0.5], ["Co", "4i", 0.0449, 0, 0.3329], ["Co", "4i", 0.2151, 0, 0.3938], ["Co", "4i", 0.3211, 0, 0.0303], ["Co", "4i", 0.3796, 0, 0.8046], ["Si", "4i", 0.2007, 0, 0.1358], ["Si", "4i", 0.3619, 0, 0.5483], ["Si", "4i", 0.4632, 0, 0.2228]], "relaxed_in": "r²SCAN", "starting_structure": "a calculated one from the Alexandria database"}, "values": {"mean_charges_e": {"Hf": 1.78, "Co": -0.62, "Si": 0.05}, "charges_of_unlike_sites_e": {"Hf1": 1.75, "Hf2": 1.8, "Co1": -0.65, "Co2": -0.59, "Co3": -0.7, "Co4": -0.6, "Co5": -0.59, "Si1": -0.04, "Si2": 0.3, "Si3": -0.12}, "mean_basin_volumes_Å3": {"Hf": 13.0, "Co": 12.6, "Si": 12.4}}, "ground_state": {"method": "r²SCAN", "program": "our DFT code", "energy_above_hull_meV_per_atom": 39, "magnetic_order": "antiferromagnetic"}, "notes_on_the_results": {"notes": ["The remaining notes are on the crystal's structure and ground state.", "In its magnetic order, a distortion shifts atoms by up to 0.01 Å, which is averaged out in the structure that is given."]}, "run_times": {"this_property": ["Our DFT code, r²SCAN single point with Bader charges (36 atoms, 240 k-points, spin-polarised): 12 min on 16 vCPUs (Intel Xeon)."]}}